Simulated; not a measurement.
{"material": "amorphous Hf₄₆Al₃₅Zr₁₉ oxide", "family": "amorphous high-κ oxides", "design": {"base": "Hf", "second": "Al", "second_percent": 35, "third": "Zr", "third_percent": 19, "fourth": null, "fourth_percent": 0, "nitrogen": 0}, "nominal_atomic_percent": {"Al": 12.39, "Hf": 16.28, "O": 64.6, "Zr": 6.73}, "method": "One cell of this glass, which learned potentials quenched from the melt and DFT then relaxed. One cell's values scatter about the glass's. Springs kept the hot anions from pairing. So fast a quench leaves more disorder than a real glass has, and the composition may really crystallise or unmix. VASP then calculated the cells in r²SCAN+rVV10 at one k-point, without spin. A cell counts as relaxed if no force is over 0.15 eV/Å. A learned potential proposes how the ions follow a strain or a field, and directions in which it slides are pinned. That can leave one cell's modulus a fifth too high. The moduli are Voigt's averages, an upper bound. Neighbours are counted within 1.32 times the cation's usual distance to its three nearest anions, and their means are over the cations. The mean bond length averages each kind of bond's median. The formation energy is from the elements' crystals and molecules, whose runs had their own cutoff and k-meshes, with no correction. The electrons' responses are plain r²SCAN's. The spectrum is of independent electrons on a finer mesh, with the empty bands raised by HSE06's shift. Tauc's line is fitted where α is 30,000 to 200,000 per cm, and no gap is given where it ends well below the cells' lowest transitions. The index is at 633 nm, from ε∞ in a finite field, with that spectrum's dispersion.", "check_against_measurements": {"summary": "Against measurements on dense films and bulk glasses of oxides and oxynitrides, this method's mean error, and its root-mean-square error in a change, were: density 1% low and 5% (45 cases); Young's modulus 18% low and 21% (29 cases); index 1% high and 3% (34 cases); dielectric constant κ 3% low and 37% (76 cases); Tauc gap 13% low and 23% (31 cases, and 1 with no value). Over amorphous materials of all sorts, they were 1% high and 2% for 50 bond lengths, and 1% high and 13% for 53 coordination numbers. No formation energy or thermal conductivity was compared.", "properties": {"density": {"bar": "met", "least_change_taken_as_resolved": "12%"}, "Young's modulus": {"bar": "missed, with an error in a change of 21% (23% among films), against a bar of 11% and 64% for predicting no change", "least_change_taken_as_resolved": "26%"}, "refractive index": {"bar": "missed, with an error in a change of 4.1% among films, against a bar of 3.5% and 19% for predicting no change", "least_change_taken_as_resolved": "7%"}, "dielectric constant κ": {"bar": "missed, with an error in a change of 37% (45% among films), against a bar of 15% and 90% for predicting no change", "least_change_taken_as_resolved": "57%"}, "Tauc gap": {"bar": "missed, with an error in a change of 23%, against a bar of 9% and 39% for predicting no change", "least_change_taken_as_resolved": "26%"}, "mean bond length": {"bar": "missed, with an error in a change of 2.7% among films, against a bar of 2% and 22% for predicting no change", "least_change_taken_as_resolved": "4%"}, "mean coordination number": {"bar": "missed, with an error in a change of 13% (15% among films), against a bar of 10% and 69% for predicting no change", "least_change_taken_as_resolved": "17%"}}}, "atoms_in_the_cell": {"Al": 12, "Hf": 16, "O": 64, "Zr": 7}, "density_g_per_cm3": 7.165, "mean_coordination": 6.029, "mean_bond_length_angstrom": 2.043, "formation_energy_ev_per_atom": -3.563, "static_dielectric_constant": 19.159, "refractive_index": 2.035, "tauc_gap_ev": 5.195, "electronic_dielectric_constant": 4.029, "hse06_gap_between_levels_at_gamma_ev": 5.23, "failures": ["It gave no elastic constants. They came out unstable, which this method's noise can cause."], "structure_from_the_learned_potential": {"cubic_cell_side_angstrom": 10.402, "positions_angstrom": {"Al": [[6.816, 2.187, 2.736], [4.417, 1.816, 7.907], [7.297, 8.828, 9.557], [1.622, 7.328, 1.431], [8.529, 4.22, 1.049], [6.444, 5.506, 3.227], [7.448, 1.14, 8.587], [9.98, 1.764, 8.524], [1.9, 4.721, 2.755], [5.343, 0.609, 0.363], [8.701, 6.454, 7.866], [3.484, 6.103, 7.802]], "Hf": [[4.561, 3.352, 4.673], [1.731, 0.255, 6.195], [1.193, 4.689, 9.948], [10.386, 8.982, 3.568], [3.245, 9.861, 2.414], [2.391, 1.397, 9.814], [4.875, 0.149, 5.056], [8.84, 0.744, 0.96], [8.042, 3.432, 6.168], [9.013, 7.202, 0.856], [0.741, 7.458, 6.493], [8.314, 9.163, 6.241], [4.147, 3.329, 1.2], [0.485, 9.281, 9.238], [6.131, 5.962, 6.286], [3.812, 8.976, 8.415]], "O": [[0.588, 7.499, 10.349], [1.802, 8.75, 7.601], [8.177, 7.14, 9.372], [4.521, 0.434, 9.128], [2.316, 6.222, 6.376], [7.354, 0.438, 2.344], [4.907, 5.651, 4.59], [8.644, 1.914, 9.69], [5.348, 1.592, 3.699], [0.425, 0.883, 10.163], [0.286, 4.035, 3.062], [9.791, 5.153, 0.279], [5.04, 5.259, 7.872], [4.475, 8.853, 3.842], [0.095, 6.955, 2.461], [1.41, 9.101, 2.144], [2.009, 3.139, 0.504], [8.172, 5.563, 2.232], [5.58, 8.338, 9.253], [3.246, 3.618, 2.974], [4.098, 2.889, 9.442], [7.316, 4.531, 10.32], [9.924, 10.046, 5.257], [8.078, 2.392, 4.368], [8.506, 2.683, 1.876], [5.94, 3.861, 2.896], [4.508, 7.32, 6.626], [7.033, 8.043, 0.839], [7.545, 7.349, 6.703], [3.745, 9.886, 6.578], [0.505, 3.222, 8.496], [6.146, 3.879, 5.815], [10.352, 5.813, 7.482], [6.974, 0.193, 10.138], [7.535, 9.884, 7.907], [2.378, 4.825, 8.361], [0.294, 0.354, 7.732], [4.703, 1.831, 6.149], [6.193, 2.281, 8.183], [2.026, 5.559, 1.199], [7.564, 5.659, 4.63], [7.668, 4.952, 7.551], [2.123, 6.086, 3.806], [2.937, 3.781, 5.726], [9.132, 9.289, 0.029], [3.513, 1.128, 1.158], [8.608, 1.9, 7.267], [2.898, 0.452, 4.213], [0.849, 2.042, 5.52], [10.107, 0.602, 2.702], [5.108, 9.613, 1.449], [5.759, 6.945, 2.527], [5.836, 2.216, 1.006], [2.408, 9.705, 9.817], [9.692, 8.29, 7.662], [3.344, 7.825, 1.544], [1.715, 8.579, 4.951], [4.799, 5.09, 0.404], [3.432, 7.136, 9.239], [9.721, 7.42, 4.999], [6.769, 9.574, 4.931], [2.604, 1.522, 7.741], [8.592, 8.452, 2.752], [9.814, 4.259, 5.451]], "Zr": [[1.287, 4.055, 6.703], [3.451, 7.163, 4.75], [5.928, 4.053, 9.177], [9.488, 5.712, 3.887], [10.03, 2.226, 3.899], [6.597, 8.924, 2.762], [4.958, 7.18, 0.531]]}}, "structure_relaxed_by_dft": {"cubic_cell_side_angstrom": 10.392, "positions_angstrom": {"Al": [[6.803, 2.176, 2.722], [4.414, 1.808, 7.89], [7.288, 8.818, 9.552], [1.62, 7.33, 1.419], [8.512, 4.219, 1.058], [6.435, 5.502, 3.234], [7.438, 1.137, 8.574], [9.965, 1.766, 8.514], [1.886, 4.718, 2.76], [5.33, 0.61, 0.351], [8.704, 6.457, 7.863], [3.489, 6.084, 7.797]], "Hf": [[4.569, 3.337, 4.664], [1.725, 0.252, 6.18], [1.189, 4.733, 9.919], [10.38, 8.975, 3.554], [3.241, 9.854, 2.389], [2.364, 1.421, 9.785], [4.87, 0.137, 5.046], [8.831, 0.743, 0.949], [8.028, 3.44, 6.164], [8.991, 7.184, 0.857], [0.752, 7.439, 6.495], [8.323, 9.159, 6.234], [4.12, 3.316, 1.2], [0.484, 9.268, 9.232], [6.132, 5.965, 6.285], [3.808, 8.96, 8.398]], "O": [[0.597, 7.47, 10.317], [1.802, 8.743, 7.594], [8.169, 7.143, 9.364], [4.527, 0.424, 9.099], [2.328, 6.212, 6.373], [7.348, 0.434, 2.341], [4.915, 5.66, 4.575], [8.627, 1.917, 9.677], [5.328, 1.574, 3.674], [0.408, 0.88, 10.159], [0.272, 4.031, 3.051], [9.777, 5.147, 0.294], [5.05, 5.259, 7.872], [4.468, 8.843, 3.831], [0.097, 6.958, 2.449], [1.401, 9.095, 2.121], [2.008, 3.162, 0.492], [8.155, 5.563, 2.239], [5.574, 8.316, 9.245], [3.238, 3.627, 2.976], [4.088, 2.871, 9.422], [7.307, 4.544, 10.314], [9.938, 10.041, 5.254], [8.059, 2.395, 4.364], [8.496, 2.676, 1.876], [5.942, 3.849, 2.906], [4.499, 7.323, 6.622], [7.025, 8.042, 0.844], [7.545, 7.349, 6.695], [3.742, 9.874, 6.564], [0.531, 3.205, 8.513], [6.131, 3.885, 5.821], [10.366, 5.805, 7.536], [6.965, 0.192, 10.127], [7.54, 9.867, 7.907], [2.401, 4.798, 8.344], [0.286, 0.352, 7.73], [4.708, 1.821, 6.135], [6.188, 2.277, 8.164], [2.023, 5.561, 1.207], [7.563, 5.641, 4.638], [7.675, 4.96, 7.536], [2.075, 6.069, 3.834], [2.959, 3.784, 5.727], [9.127, 9.271, 0.041], [3.506, 1.137, 1.131], [8.604, 1.897, 7.251], [2.88, 0.449, 4.199], [0.844, 2.049, 5.518], [10.09, 0.594, 2.703], [5.097, 9.608, 1.44], [5.745, 6.929, 2.514], [5.826, 2.217, 0.994], [2.405, 9.708, 9.804], [9.685, 8.271, 7.654], [3.339, 7.819, 1.556], [1.716, 8.564, 4.95], [4.781, 5.073, 0.395], [3.412, 7.122, 9.232], [9.711, 7.417, 5.008], [6.766, 9.571, 4.936], [2.599, 1.523, 7.712], [8.581, 8.434, 2.764], [9.809, 4.267, 5.463]], "Zr": [[1.3, 4.025, 6.698], [3.444, 7.155, 4.744], [5.916, 4.039, 9.181], [9.487, 5.714, 3.891], [10.011, 2.221, 3.893], [6.587, 8.917, 2.757], [4.951, 7.155, 0.532]]}}, "run_times": ["melt and quench on the learned potential PET-MAD-S 1.6 (with VASP's single points, to correct its pressure), 6 runs (96 to 99 atoms): 6,308 to 9,882 s each on 4 vCPUs (AMD EPYC).", "r²SCAN+rVV10 relaxation in VASP, 6 runs (96 to 99 atoms): 237 to 405 s each on 16 vCPUs (AMD EPYC, Intel Xeon).", "r²SCAN response to a field in VASP, 4 runs (96 to 99 atoms): 937 to 2,702 s each on 16 vCPUs (AMD EPYC, Intel Xeon).", "r²SCAN+rVV10 force constants in VASP, 4 runs (96 to 99 atoms): 462 to 697 s each on 16 vCPUs (AMD EPYC, Intel Xeon).", "r²SCAN+rVV10 elastic constants in VASP, 5 runs (96 to 99 atoms): 731 to 1,591 s each on 16 vCPUs (AMD EPYC, Intel Xeon).", "HSE06 levels in VASP, 4 runs (96 to 99 atoms): 144 to 219 s each on 16 vCPUs (AMD EPYC, Intel Xeon).", "r²SCAN optical spectrum in VASP, 4 runs (96 to 99 atoms): 452 to 960 s each on 16 vCPUs (AMD EPYC).", "r²SCAN+rVV10 elastic constants in VASP, with no result: 1,300 s on 16 vCPUs (AMD EPYC)."]}